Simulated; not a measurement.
{"film": "amorphous In–Ga–Zn oxide (In:Ga:Zn = 2:2:1)", "defect": "one added H", "series": "Added H atoms in amorphous In–Ga–Zn oxide (In:Ga:Zn = 2:2:1), from site to site", "method": "Plane-wave PAW DFT in our DFT code, at the one k-point (¼, ¼, ¼) and at the film's own fixed lattice. r²SCAN found the structures, with the middle of a smooth cutoff at 330 eV in the searches and then at 540 eV. HSE06, DD-PBE0 and HISS are single points at those structures, at 510 eV. DD-PBE0 has 1/ε∞ = 0.278 of exact exchange, by the film's calculated ε∞, and HISS is a double range-separated hybrid. An even number of electrons was relaxed without spin, and then tested for a lower magnetic state in r²SCAN, but in the hybrids only at saddles with a narrow gap. \"HSE06, relaxed\" is no single point, but has each structure converged again in HSE06. At each charge DFT relaxed starting structures about the site, and for a full shell that stayed there a learned potential proposed more. The lowest form at the site was taken, which needn't be the lowest in the cell. Where hops were searched, it then settled, step by step, into any lower minimum that it reaches with its electrons kept, either over less than 0.2 eV or, if that minimum is no hop away, by a way no higher than its lowest hop. Values are for the settled form unless they say otherwise. H was searched throughout one sphere, of radius 3.5 Å about an O, so its forms lie at different places. At +1 it's a hydroxyl. At −1 it was searched as H⁻ on metal, and separately as a hydroxyl beside two electrons that metals trap within 4.2 Å of the H, and a level takes the lower of those in each method unless it says otherwise. That second search mostly began by drawing two metals together as the O between them made way. It had no learned potential, hops or settling, so how fast its form arises is unknown, and charge 0 wasn't started from it. A hop moves an O or H by over 1.5 Å to another site, or changes what an H is bonded to. It keeps any trapped electrons at every minimum and saddle on its way, and in r²SCAN has a barrier back of at least 0.15 eV. Its barrier is r²SCAN's highest saddle over the start, with no zero-point energy or correction for images. Where it has several, those within 0.1 eV of that one were tested too, and some lower ones, as where its prefactor is large. Its rate adds the waiting time over any of them that lengthens the wait by a quarter or more in some method. An untested one may still be the slowest. A rate is along that one way, and counts no time in any minimum but the start. A hop's end may fall further. A single hop may be undone, so these aren't the activation energies of diffusion. Climbing-image nudged elastic bands (NEBs) ran towards the likeliest neighbouring minima. A saddle was sought at each hump, and any that converged was relaxed down both sides, until saddles, or NEBs with no hump, joined the two ends, or a few rounds had run. The lowest hops found are given, with each sort of end in turn. Rates are from harmonic transition-state theory with quantum modes and no thermal expansion, times Skodje and Truhlar's tunnelling factor for a parabolic barrier. A prefactor is one saddle's rate divided by exp(−barrier/kT), so it includes the zero-point energy, which the barrier leaves out. Every method's rate has r²SCAN's prefactor, in which any other mode within 15 cm⁻¹ of zero counts as 15. The modes are the whole cell's, at the lower cutoff. Structures and charges are r²SCAN's. In, Ga and Zn count as bonded to O within 2.65, 2.35 and 2.5 Å, and to H within 2.45, 2.2 and 2.25. A bond to O is broken or made if it passes that by 0.15 Å on both sides. Coordinates are in Å from the O, the vacant site, the H or the middle of two H.", "film's_making": "The film is modelled by 8 cubic, periodic and stoichiometric cells of 168 atoms, with no surface and no hydrogen of their own. A learned potential cooled each from a melt, at 10 K/ps from 1,900 to 700 K, at no pressure. r²SCAN relaxed the cells to zero pressure, though a cube keeps a shear stress of about 1 GPa, and aged them: it put a vacancy (neutral, and +2) or a proton at each O, or a hydride beside each metal atom, relaxed, undid that and relaxed again, and kept any form that was over 0.04 eV lower with no O–O or metal–metal bond. A wider search can still find lower ones. A sputtered or ALD film isn't made so, and its structure may differ.", "known_errors": "At 34 sites r²SCAN's search was repeated with twice the effort and another seed. Of their 50 lowest barriers, 37 stayed within 0.05 eV. The rest moved by a median of 24%, and three several-fold, mostly as the defect began in another form. At the full cutoff and with opposite finite differences, 12 hops' r²SCAN prefactors moved by 0.08 of a decade (root mean square; 20%), but the harmonic approximation itself wasn't tested. Converged again in cells eight times as large, in r²SCAN at the lower cutoff, 61 barriers moved by 0.10 eV (root mean square; 12% of their mean), and most where the defect rearranges the film widely. Nine more had saddles whose filled level lay over r²SCAN's conduction edge or within 0.3 eV of it, and at least four of those ionised. Even with their electrons kept at the defect, the nine fell by 25% on average (17% in HSE06 at those structures), and two by over 75%. At the same structures, 31 r²SCAN barriers differed in VASP by 0.05 eV (root mean square; 6%). Against the RPA at the same structures, 36 barriers of defects with H were on average 12% lower in r²SCAN, and 7 to 8% in HSE06 and DD-PBE0, while HISS's scattered by 12%. For 24 of bare vacancies, the root mean square difference was 5% in HSE06 and DD-PBE0, 10% in r²SCAN and 14% in HISS. ", "lab_check": "We found no measurement of single hops in a film, or of H⁻'s, so only H⁺'s long-range diffusion was tested. For H⁺ in crystalline In₂O₃, HSE06's diffusivity at 450 °C was 6 times the measured one, within our bar of 30 times, but its activation energy was 44% (0.21 eV) too high, which misses our bar of 25%. In amorphous InGaZnO₄, HSE06's diffusivity (a geometric mean of eight cells) was off from four measured ones by a factor of 12 (from the logarithms' root mean square), within the bar of 30, being about 12 times too low at 100 °C and 19 times too high at 400. Its activation energy was 54% (0.44 eV) over the slope through those four, which misses the bar of 25%, and the other methods' were 46 to 68% over. The search was widened after the first comparison, in which HSE06 had a factor of 14 and 61%. The four are from one study, by way of a later paper's figure, of films rich in H whose ratio we took to be 1:1:1, and don't lie on one line: deuterium's slope up to 200 °C is 0.89 eV, and H's from 300 °C is 1.29. In crystalline ZnO, where we set no bar as measured slopes disagree, HSE06's diffusivity at 300 °C was about 85 times two measured ones, which traps may lower. Models of films' anneals and transistors' drift that were built on like calculations have missed their tests against measurements.", "cell": {"atoms": "In28 Ga28 Zn14 O98", "side_Å": 12.98, "film's_density_g/cm³": 5.88}, "site": "cell 8, site 118, an O that was chosen at random, apart from its cell's others", "charges": [{"charge": "+1", "start": {"hydrogen_is": "a hydroxyl", "hydrogen": [{"nearest_O_Å": 0.97, "next_O_Å": 2.11, "between_those_O_Å": 3.02, "nearest_O's_metals": "Zn at 2.04 Å (5 O), In at 2.23 Å (6 O), In at 2.38 Å (7 O)", "Bader_charge_e": 0.58}]}, "search": "17 relaxations at neighbouring places, 26 NEBs and 32 saddles, after pooling with another search in this cell", "hops": [{"hop": "the proton moves to another O", "saddles_on_the_way": 1, "H_moves_Å": [1.54], "film's_change": {"furthest_move": "In by 0.49 Å", "bonds_broken": "1 In–O", "bonds_made": "1 In–O"}, "saddle": {"its_unstable_mode_moves_most": "H", "hydrogen": [{"nearest_O_Å": 1.225, "next_O_Å": 1.28, "between_those_O_Å": 2.5, "nearest_O's_metals": "Ga at 2.08 Å (6 O), In at 2.24 Å (6 O), In at 2.49 Å (5 O), In at 2.53 Å (5 O)", "Bader_charge_e": 0.59}], "atoms_within_3.5_Å_of_the_moving_H_xyz": "H 0.00 0.00 0.00; O -0.72 0.10 0.99; O 0.86 -0.06 -0.95; O 1.99 -0.26 1.47; In -1.43 2.06 0.18; O -2.00 0.63 -1.43; In 1.58 -1.99 0.04; In 2.16 1.40 0.10; O -0.42 -2.43 -1.01; Ga 0.45 -0.53 2.59; In -1.60 -2.21 0.64; O 0.43 2.74 -0.47; O 0.20 -2.29 1.75; In -1.03 -1.11 -2.52; Zn 2.01 -0.34 -2.76", "imaginary_wavenumber_cm⁻¹": 1174}, "end": {"hydrogen_is": "a hydroxyl", "hydrogen": [{"nearest_O_Å": 0.973, "next_O_Å": 2.2, "between_those_O_Å": 3.03, "nearest_O's_metals": "Ga at 2.09 Å (6 O), In at 2.25 Å (6 O), In at 2.32 Å (5 O)", "Bader_charge_e": 0.57}]}, "end_over_the_start_eV": {"r²SCAN": 0.4, "HSE06": 0.4, "DD-PBE0": 0.4, "HISS": 0.37, "HSE06, relaxed": 0.4}, "barrier_eV": {"r²SCAN": 0.68, "HSE06": 0.74, "DD-PBE0": 0.76, "HISS": 0.81, "HSE06, relaxed": 0.73}, "barrier's_range_across_methods": {"eV": 0.13, "percent_of_their_mean": 18}, "repeats": [{"method": "Exact exchange with RPA correlation in our DFT code, on r²SCAN's orbitals, with a screening cutoff of 200 eV and at the same k-point and structures. The program warns of so coarse a mesh, but in one InGaZnO₄ cell a 2×2×2 one moved a level and two barriers by under 0.01 eV (about 1% of a barrier).", "barrier_eV": 0.77}], "zero-point_change_eV": -0.13, "rates": {"100 °C": {"prefactor_THz": 2200.0, "log10_of_the_rate_per_second": {"r²SCAN": 6.1, "HSE06": 5.4, "DD-PBE0": 5.1, "HISS": 4.3, "HSE06, relaxed": 5.4}, "range_in_decades": 1.8, "H's_rate_over_D's": 5.6}, "250 °C": {"prefactor_THz": 490.0, "log10_of_the_rate_per_second": {"r²SCAN": 8.1, "HSE06": 7.6, "DD-PBE0": 7.4, "HISS": 6.8, "HSE06, relaxed": 7.6}, "range_in_decades": 1.3, "H's_rate_over_D's": 3.3}, "400 °C": {"prefactor_THz": 230.0, "log10_of_the_rate_per_second": {"r²SCAN": 9.3, "HSE06": 8.8, "DD-PBE0": 8.7, "HISS": 8.3, "HSE06, relaxed": 8.9}, "range_in_decades": 1.0, "H's_rate_over_D's": 2.6}}}, {"hop": "the proton moves to another O", "saddles_on_the_way": 4, "H_moves_Å": [3.31], "film's_change": {"furthest_move": "O by 1.10 Å", "move_over_0.5_Å": "4 O", "bonds_broken": "3 In–O, 1 Ga–O and 1 Zn–O", "bonds_made": "3 In–O and 1 Zn–O"}, "saddle": {"its_unstable_mode_moves_most": "H", "hydrogen": [{"nearest_O_Å": 0.961, "next_O_Å": 2.09, "between_those_O_Å": 2.76, "nearest_O's_metals": "Zn at 1.96 Å (5 O), In at 2.22 Å (6 O)", "Bader_charge_e": 0.5}], "atoms_within_3.5_Å_of_the_moving_H_xyz": "H 0.00 0.00 0.00; O 0.29 -0.74 0.55; O 0.79 0.53 -1.86; In 0.57 2.05 -0.36; Zn 1.78 -1.18 -0.64; In -1.55 -1.77 -0.13; O -2.47 -0.05 0.91; O 0.06 1.97 1.78; O 2.38 1.31 0.44; O -1.37 2.15 -1.25; O -1.98 -0.77 -1.96; Zn -0.91 0.66 -2.75; In 1.82 0.82 2.38; Zn -2.94 1.37 -0.36; In -1.80 1.31 2.50; O -0.70 -3.06 1.28", "imaginary_wavenumber_cm⁻¹": 378}, "end": {"hydrogen_is": "a hydroxyl", "hydrogen": [{"nearest_O_Å": 0.97, "next_O_Å": 2.08, "between_those_O_Å": 2.69, "nearest_O's_metals": "Zn at 2.03 Å (4 O), In at 2.18 Å (6 O), In at 2.29 Å (6 O)", "Bader_charge_e": 0.56}]}, "end_over_the_start_eV": {"r²SCAN": -0.09, "HSE06": -0.1, "DD-PBE0": -0.12, "HISS": -0.16, "HSE06, relaxed": -0.11}, "barrier_eV": {"r²SCAN": 0.78, "HSE06": 0.73, "DD-PBE0": 0.71, "HISS": 0.65, "HSE06, relaxed": 0.72}, "barrier's_range_across_methods": {"eV": 0.12, "percent_of_their_mean": 17}, "zero-point_change_eV": 0.02, "rates": {"100 °C": {"prefactor_THz": 7.4, "log10_of_the_rate_per_second": {"r²SCAN": 2.4, "HSE06": 3.1, "DD-PBE0": 3.3, "HISS": 4.0, "HSE06, relaxed": 3.1}, "range_in_decades": 1.6, "H's_rate_over_D's": 1.3}, "250 °C": {"prefactor_THz": 8.8, "log10_of_the_rate_per_second": {"r²SCAN": 5.5, "HSE06": 6.0, "DD-PBE0": 6.1, "HISS": 6.6, "HSE06, relaxed": 6.0}, "range_in_decades": 1.2, "H's_rate_over_D's": 1.3}, "400 °C": {"prefactor_THz": 9.6, "log10_of_the_rate_per_second": {"r²SCAN": 7.2, "HSE06": 7.6, "DD-PBE0": 7.7, "HISS": 8.1, "HSE06, relaxed": 7.6}, "range_in_decades": 0.9, "H's_rate_over_D's": 1.3}}}, {"hop": "the proton moves to another O", "saddles_on_the_way": 5, "at_the_highest": "H turns on its O", "H_moves_Å": [3.33], "film's_change": {"furthest_move": "O by 1.10 Å", "move_over_0.5_Å": "3 O, 1 Zn and 1 In", "bonds_broken": "2 In–O, 1 Ga–O and 1 Zn–O", "bonds_made": "4 In–O and 2 Zn–O"}, "saddle": {"its_unstable_mode_moves_most": "H", "hydrogen": [{"nearest_O_Å": 0.973, "next_O_Å": 2.2, "between_those_O_Å": 2.94, "nearest_O's_metals": "In at 2.25 Å (6 O), In at 2.28 Å (6 O), In at 2.36 Å (6 O)", "Bader_charge_e": 0.58}], "atoms_within_3.5_Å_of_the_moving_H_xyz": "H 0.00 0.00 0.00; O -0.77 -0.31 0.51; O 2.16 -0.33 0.25; O -0.11 2.23 -0.16; In 1.05 -0.36 2.01; In -1.84 1.23 -0.79; O 0.97 -0.11 -2.17; Zn 1.32 1.70 -1.34; In 1.65 -2.00 -0.91; O 0.65 -2.41 1.60; O -1.94 -0.51 -2.35; In -2.23 -0.17 2.21; Ga -0.33 -0.62 -3.31; Zn -1.15 -3.03 1.03; O -3.45 0.10 0.30; O 0.04 -3.35 -0.90", "imaginary_wavenumber_cm⁻¹": 220}, "end": {"hydrogen_is": "a hydroxyl", "hydrogen": [{"nearest_O_Å": 0.98, "next_O_Å": 1.95, "between_those_O_Å": 2.85, "nearest_O's_metals": "In at 2.18 Å (6 O), In at 2.20 Å (6 O), In at 2.29 Å (6 O)", "Bader_charge_e": 0.59}]}, "end_over_the_start_eV": {"r²SCAN": 0.23, "HSE06": 0.2, "DD-PBE0": 0.19, "HISS": 0.14, "HSE06, relaxed": 0.19}, "barrier_eV": {"r²SCAN": 0.87, "HSE06": 0.87, "DD-PBE0": 0.87, "HISS": 0.88, "HSE06, relaxed": 0.87}, "barrier's_range_across_methods": {"eV": 0.01, "percent_of_their_mean": 1}, "zero-point_change_eV": -0.04, "rates": {"100 °C": {"prefactor_THz": 140.0, "log10_of_the_rate_per_second": {"r²SCAN": 2.3, "HSE06": 2.4, "DD-PBE0": 2.4, "HISS": 2.3, "HSE06, relaxed": 2.4}, "range_in_decades": 0.1, "H's_rate_over_D's": 1.4}, "250 °C": {"prefactor_THz": 130.0, "log10_of_the_rate_per_second": {"r²SCAN": 5.7, "HSE06": 5.7, "DD-PBE0": 5.7, "HISS": 5.7, "HSE06, relaxed": 5.7}, "range_in_decades": 0.1, "H's_rate_over_D's": 1.3}, "400 °C": {"prefactor_THz": 120.0, "log10_of_the_rate_per_second": {"r²SCAN": 7.6, "HSE06": 7.6, "DD-PBE0": 7.6, "HISS": 7.5, "HSE06, relaxed": 7.6}, "range_in_decades": 0.1, "H's_rate_over_D's": 1.3}}}]}, {"charge": "−1", "start": {"hydrogen_is": "H on metal", "hydrogen": [{"nearest_O_Å": 2.45, "its_metals": "Zn at 1.91 Å (4 O), In at 1.93 Å (5 O), In at 2.08 Å (6 O)", "Bader_charge_e": -0.48}]}, "search": "22 relaxations at neighbouring places, 12 NEBs and 18 saddles", "ionising": "It can give electrons to the conduction band, as it becomes a hydroxyl. In r²SCAN the lowest such way found has its top 0.75 eV over the start. That is only an upper bound, and has no rate, since the band lies well over its true edge at this k-point.", "hops": [{"hop": "H moves among the metals", "saddles_on_the_way": 1, "H_moves_Å": [2.74], "film's_change": {"furthest_move": "O by 1.37 Å", "move_over_0.5_Å": "7 O and 1 Zn", "bonds_broken": "2 In–O, 1 Ga–O and 1 Zn–O", "bonds_made": "1 In–O and 3 Zn–O"}, "saddle": {"its_unstable_mode_moves_most": "H", "hydrogen": [{"nearest_O_Å": 2.307, "its_metals": "In at 1.76 Å (4 O), In at 1.90 Å (6 O)", "Bader_charge_e": -0.39}], "atoms_within_3.5_Å_of_the_moving_H_xyz": "H 0.00 0.00 0.00; In 1.75 0.06 -0.15; In -1.80 0.61 -0.07; O -1.51 -1.45 0.98; O -0.57 2.02 -1.14; O 1.50 -1.81 0.94; O 0.09 -1.03 -2.60; O 1.85 1.77 1.24; O 0.06 -0.19 2.87; Ga -0.03 -1.95 2.18; In 0.26 1.06 -2.88; O 2.21 0.58 -2.09; In 0.31 3.11 0.43; O -2.61 -0.64 -1.66; O -1.70 2.21 1.65", "imaginary_wavenumber_cm⁻¹": 65}, "end": {"hydrogen_is": "H on metal", "hydrogen": [{"nearest_O_Å": 2.377, "its_metals": "In at 1.81 Å (5 O), In at 1.88 Å (6 O)", "Bader_charge_e": -0.4}]}, "end_over_the_start_eV": {"r²SCAN": 0.48, "HSE06": 0.54, "DD-PBE0": 0.56, "HISS": 0.64, "HSE06, relaxed": 0.53}, "barrier_eV": {"r²SCAN": 0.68, "HSE06": 0.73, "DD-PBE0": 0.75, "HISS": 0.82, "HSE06, relaxed": 0.72}, "barrier's_range_across_methods": {"eV": 0.14, "percent_of_their_mean": 19}, "repeats": [{"method": "Exact exchange with RPA correlation in our DFT code, on r²SCAN's orbitals, with a screening cutoff of 200 eV and at the same k-point and structures. The program warns of so coarse a mesh, but in one InGaZnO₄ cell a 2×2×2 one moved a level and two barriers by under 0.01 eV (about 1% of a barrier).", "barrier_eV": 0.73}], "zero-point_change_eV": -0.05, "rates": {"100 °C": {"prefactor_THz": 140.0, "log10_of_the_rate_per_second": {"r²SCAN": 5.0, "HSE06": 4.3, "DD-PBE0": 4.0, "HISS": 3.1, "HSE06, relaxed": 4.4}, "range_in_decades": 1.9, "H's_rate_over_D's": 0.9}, "250 °C": {"prefactor_THz": 140.0, "log10_of_the_rate_per_second": {"r²SCAN": 7.6, "HSE06": 7.1, "DD-PBE0": 6.9, "HISS": 6.3, "HSE06, relaxed": 7.2}, "range_in_decades": 1.4, "H's_rate_over_D's": 0.9}, "400 °C": {"prefactor_THz": 140.0, "log10_of_the_rate_per_second": {"r²SCAN": 9.1, "HSE06": 8.7, "DD-PBE0": 8.5, "HISS": 8.0, "HSE06, relaxed": 8.7}, "range_in_decades": 1.1, "H's_rate_over_D's": 1.0}}}, {"hop": "H moves among the metals", "saddles_on_the_way": 1, "H_moves_Å": [3.23], "film's_change": {"furthest_move": "O by 1.44 Å", "move_over_0.5_Å": "6 O", "bonds_broken": "1 In–O, 1 Ga–O and 1 Zn–O", "bonds_made": "4 In–O and 2 Zn–O"}, "saddle": {"its_unstable_mode_moves_most": "H", "hydrogen": [{"nearest_O_Å": 2.243, "its_metals": "In at 2.05 Å (6 O), In at 2.34 Å (6 O)", "Bader_charge_e": -0.45}], "atoms_within_3.5_Å_of_the_moving_H_xyz": "H 0.00 0.00 0.00; In -1.65 -1.19 0.22; O -0.58 -1.44 -1.62; Zn 1.33 -1.10 -1.51; O -1.53 0.64 1.61; In 0.54 0.27 2.27; O 0.84 2.06 0.99; In -1.15 2.18 0.24; O -0.03 -1.86 1.66; O 2.08 0.67 -1.26; Ga 2.60 1.58 0.38; Zn -1.32 0.30 -2.77; O -2.62 1.03 -1.54; O 2.70 0.16 1.74; O -0.54 2.76 -1.66; O 2.23 -2.47 -0.38; Ga 1.37 -2.91 1.13", "imaginary_wavenumber_cm⁻¹": 267}, "end": {"hydrogen_is": "H on metal", "hydrogen": [{"nearest_O_Å": 2.313, "its_metals": "In at 1.85 Å (6 O), Zn at 2.01 Å (4 O)", "Bader_charge_e": -0.43}]}, "end_over_the_start_eV": {"r²SCAN": 0.39, "HSE06": 0.46, "DD-PBE0": 0.48, "HISS": 0.53}, "barrier_eV": {"r²SCAN": 0.77, "HSE06": 0.84, "DD-PBE0": 0.86, "HISS": 0.94, "HSE06, relaxed": 0.82}, "barrier's_range_across_methods": {"eV": 0.17, "percent_of_their_mean": 20}, "zero-point_change_eV": -0.07, "rates": {"100 °C": {"prefactor_THz": 540.0, "log10_of_the_rate_per_second": {"HSE06": 3.4, "DD-PBE0": 3.2, "HISS": 2.0, "HSE06, relaxed": 3.7}, "range_in_decades": 1.6, "H's_rate_over_D's": 1.5}, "250 °C": {"prefactor_THz": 410.0, "log10_of_the_rate_per_second": {"HSE06": 6.6, "DD-PBE0": 6.4, "HISS": 5.6, "HSE06, relaxed": 6.7}, "range_in_decades": 1.2, "H's_rate_over_D's": 1.4}, "400 °C": {"prefactor_THz": 370.0, "log10_of_the_rate_per_second": {"HSE06": 8.3, "DD-PBE0": 8.2, "HISS": 7.5, "HSE06, relaxed": 8.4}, "range_in_decades": 0.9, "H's_rate_over_D's": 1.3}}, "notes": ["At the saddle, in r²SCAN, the highest filled level lies over the conduction edge or within 0.3 eV of it, so in a larger cell the band may take its electrons.", "At the end, relaxing in HSE06 led to another structure, with a move of 0.7 Å, so that has no value."]}]}], "note_on_the_runs": "A run of rough relaxations has up to four, with the time of all and the steps of the longest.", "run_times": ["rough r²SCAN relaxations of a search, in our DFT code, 11 runs (169 atoms): 132 to 672 s each on 8 vCPUs (AMD EPYC).", "rough r²SCAN bands, with their saddles and descents, in our DFT code, 38 runs (169 atoms): 363 to 3,016 s each on 8 vCPUs (AMD EPYC).", "a rough r²SCAN saddle and its descents, in our DFT code (169 atoms): 275 s on 4 vCPUs (AMD EPYC).", "r²SCAN saddle search and single point, in our DFT code, 6 runs (169 atoms): 222 to 474 s each on 8 vCPUs (AMD EPYC).", "single points in HSE06, DD-PBE0, HISS, with the search for lower states, in our DFT code, 2 runs (169 atoms): 39 to 45 s each on one H100.", "HSE06 saddle search and single point, in our DFT code (169 atoms): 28 s on one H100.", "r²SCAN relaxation and single point, in our DFT code, 5 runs (169 atoms): 191 to 323 s each on 8 vCPUs (AMD EPYC).", "HSE06 relaxation and single point, in our DFT code (169 atoms): 25 s on one H100.", "the whole cell's rough r²SCAN force constants, by finite differences, in our DFT code, 6 runs (169 atoms): 169 to 261 s each on one H200.", "the whole cell's rough r²SCAN force constants, by finite differences, in our DFT code (169 atoms): 190 s on one H100.", "single points in HSE06, DD-PBE0, HISS, with the search for lower states, in our DFT code, 8 runs (169 atoms): 40 to 96 s each on one H200.", "HSE06 saddle search and single point, in our DFT code, 4 runs (169 atoms): 29 to 33 s each on one H200.", "HSE06 relaxation and single point, in our DFT code, 4 runs (169 atoms): 24 to 33 s each on one H200.", "single point with r²SCAN, then the RPA, in our DFT code, 3 runs (169 atoms): 89 to 97 s each on one H200.", "single point with r²SCAN, then the RPA, in our DFT code (169 atoms): 96 s on one H100."]}